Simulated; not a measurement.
{"formula": "Ba2AuTeSe5", "space_group": "Cmc2_1", "property": "electric field gradients and quadrupole couplings", "method": {"name": "r²SCAN+rVV10", "program": "dft", "known_error": "These runs use's own PAW data, which differ from the ground state's."}, "notes": ["The gradients are for atoms at rest. Vzz is the tensor's principal value of largest size. A coupling is the size of eQVzz/h, for the isotope's tabulated quadrupole moment Q (Stone, IAEA, INDC(NDS)-0833, 2021). A site's number counts its element's sites in the structure's order.", "Spin–orbit coupling is left out, which can move the gradients at and beside Au and Te. In our tests it moved some heavy elements' by next to nothing, and Bi's in Bi₂Se₃ by over half."], "caution": "Some of these results are doubtful; see the notes after them.", "structure": {"cell": {"a": 4.204, "b": 18.989, "c": 12.958}, "sites": [["Ba", "4a", 0, 0.117, 0], ["Ba", "4a", 0, 0.1216, 0.3835], ["Au", "4a", 0, 0.4742, 0.2575], ["Te", "4a", 0, 0.2079, 0.688], ["Se", "4a", 0, 0.0377, 0.6553], ["Se", "4a", 0, 0.2889, 0.0413], ["Se", "4a", 0, 0.2936, 0.3381], ["Se", "4a", 0, 0.3457, 0.6922], ["Se", "4a", 0, 0.4968, 0.9438]], "relaxed_in": "r²SCAN+rVV10", "starting_structure": "a calculated one from the Alexandria database"}, "values": {"sites": {"Ba1": {"Vzz_1e21_V_per_m2": -7.96, "asymmetry": 0.53, "isotope": "137Ba", "quadrupole_coupling_size_MHz": 45.4, "highest_NQR_line_MHz": 23.8}, "Ba2": {"Vzz_1e21_V_per_m2": -7.44, "asymmetry": 0.89, "isotope": "137Ba", "quadrupole_coupling_size_MHz": 42.4, "highest_NQR_line_MHz": 23.9}, "Au": {"Vzz_1e21_V_per_m2": 24.1, "asymmetry": 0.52, "Vzz_axis": "at 89° to its shortest bond (to Se)", "isotope": "197Au", "quadrupole_coupling_size_MHz": 319, "highest_NQR_line_MHz": 167}, "Te": {"Vzz_1e21_V_per_m2": -12.6, "asymmetry": 0.63}, "Se1": {"Vzz_1e21_V_per_m2": -22.3, "asymmetry": 0.93}, "Se2": {"Vzz_1e21_V_per_m2": -32.0, "asymmetry": 0.27}, "Se3": {"Vzz_1e21_V_per_m2": -28.9, "asymmetry": 0.2}, "Se4": {"Vzz_1e21_V_per_m2": 46.3, "asymmetry": 0.12}, "Se5": {"Vzz_1e21_V_per_m2": 25.6, "asymmetry": 0.32}}}, "ground_state": {"method": "r²SCAN+rVV10", "program": "dft", "energy_above_hull_meV_per_atom": 73, "magnetic_order": "none"}, "notes_on_the_results": {"notes": ["By Löwdin's projections in the DFT code, Au's d orbitals hold 9.60 electrons, and dxy + dx²−y² − (dxz + dyz)/2 − dz² is −0.20, with z along the axis of Vzz. These counts move charge from anions to cations, so they compare only between sites with like neighbours, and to about 0.03 electron. A positive imbalance makes Vzz more positive, but uneven p orbitals, which aren't counted, often outweigh it.", "The gradient at Au is less sure than the known error says. Those of linear gold(I) were 11 to 38% too small, and those of square-planar gold(III) up to 1.9 mm/s off, most of all where the measured one is near zero.", "At Ba1, Ba2, Te, Se1, Se2, Se3, Se4 and Se5, a coarser mesh of k-points may change the gradient by up to a quarter, or by 0.04 × 10²¹ V/m² where it is small.", "Where the asymmetry is near 1, Vzz's sign and axis say little."]}, "run_times": {"this_property": ["r²SCAN+rVV10 single point with electric field gradients (18 atoms, 432 k-points): 46 s on 16 vCPUs (Intel Xeon).", "r²SCAN+rVV10 single point with electric field gradients on a coarser k-mesh as a check (18 atoms, 180 k-points): 58 s on 4 vCPUs (Intel Xeon).", "r²SCAN+rVV10 single point (18 atoms, 180 k-points): 70 s on 16 vCPUs (AMD EPYC).", "Together these used 35 vCPU-minutes."]}}